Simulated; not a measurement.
{"formula": "Ba3SnCl8", "space_group": "I4/mmm", "property": "electric field gradients and quadrupole couplings", "method": {"name": "r²SCAN+rVV10", "program": "dft", "known_error": "In our tests on 74 crystals, 83 quadrupole couplings of various elements lay typically 10% from the measured ones, and within 25% four times in five, though small ones can be far off."}, "notes": ["The gradients are for atoms at rest. Vzz is the tensor's principal value of largest size. A coupling is the size of eQVzz/h, for the isotope's tabulated quadrupole moment Q (Stone, IAEA, INDC(NDS)-0833, 2021). A site's number counts its element's sites in the structure's order.", "Spin–orbit coupling is left out, which can move the gradients at and beside Sn. In our tests it moved some heavy elements' by next to nothing, and Bi's in Bi₂Se₃ by over half.", "The remaining notes are on the crystal's structure and ground state.", "The gap of a halide in r²SCAN+rVV10 is typically 25 to 35% too narrow, by our tests.", "With spin–orbit coupling a gap in r²SCAN+rVV10 is usually too narrow, so it needn't be nearer the real one than the gap without."], "structure": {"cell": {"a": 7.185, "c": 14.352}, "sites": [["Ba", "2a", 0, 0, 0], ["Ba", "4d", 0, 0.5, 0.25], ["Sn", "2b", 0, 0, 0.5], ["Cl", "16m", 0.2426, 0.2426, 0.3784]], "relaxed_in": "r²SCAN+rVV10", "starting_structure": "a calculated one, made by putting other elements into a structure from the Materials Project or the Crystallography Open Database and relaxing it with the learned potential PET-OMat"}, "values": {"sites": {"Ba1": {"Vzz_1e21_V_per_m2": 2.6, "asymmetry": 0.0, "isotope": "137Ba", "quadrupole_coupling_size_MHz": 14.8, "highest_NQR_line_MHz": 7.42}, "Ba2": {"Vzz_1e21_V_per_m2": -1.23, "asymmetry": 0.0, "isotope": "137Ba", "quadrupole_coupling_size_MHz": 7.03, "highest_NQR_line_MHz": 3.52}, "Sn": {"Vzz_1e21_V_per_m2": 0.021, "asymmetry": 0.0}, "Cl": {"Vzz_1e21_V_per_m2": 3.36, "asymmetry": 0.06, "Vzz_axis": "towards a neighbouring Sn", "isotope": "35Cl", "quadrupole_coupling_size_MHz": 6.64, "highest_NQR_line_MHz": 3.32}}}, "ground_state": {"method": "r²SCAN+rVV10", "program": "dft", "energy_above_hull_meV_per_atom": 38, "magnetic_order": "none"}, "notes_on_the_results": {"notes": ["Among the atoms of Cl, Vzz lies along 4 different directions.", "By Löwdin's projections, Cl's p orbital along the axis of Vzz holds 1.80 electrons, and the two across it 1.85 each on average. These counts move charge from anions to cations, so they compare only between sites with like neighbours, and to about 0.03 electron. In our tests an imbalance of under 0.2 electron followed the gradient poorly."]}, "run_times": {"this_property": ["r²SCAN+rVV10 single point with electric field gradients (12 atoms, 147 k-points): 18 s on 4 vCPUs (Intel Xeon).", "r²SCAN+rVV10 single point (12 atoms, 147 k-points): 20 s on 4 vCPUs (Intel Xeon).", "Together these used 2.5 vCPU-minutes."]}}